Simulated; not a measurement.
{"material": "amorphous Hf₀.₈P₀.₂O₂.₁ on Ge", "family": "amorphous insulators on silicon, germanium and other cubic channels", "design": {"channel": "Ge", "host": "Hf", "guest": "P", "share": 0.2, "nitrogen": 0}, "what": "one cell of amorphous Hf₀.₈P₀.₂O₂.₁", "formula": "Hf24O63P6", "method": "Quenched from the melt with the learned potential PET-MAD, which also gave the vibrations, and relaxed with its cell in r²SCAN (our DFT code). The gap with vibrations is from one snapshot, so its difference from the gap at rest is noisy. A gap is at Γ. It passes over one filled level for every 20 anions, and up to as many empty ones that are spread over fewer than ten atoms. The optical permittivity is from r²SCAN in VASP.", "check_against_measurements": {"summary": "This method failed its check, against internal photoemission from one group on 12 channels and photoemission from seven groups on silicon. Between channels, a change in the insulator's conduction edge over the channel's valence edge was 0.68 eV off (root mean square), where 0.5 was allowed and predicting no change gives 0.70. A change of insulator was 0.69 eV off for electrons, against 0.64, and 0.87 for holes, against 0.92. Without silica, both were about twice as far off as predicting no change. Against internal photoemission, the conduction edges of insulators other than silica lay 0.5 eV too low on silicon, on average, and 0.5 eV too high on germanium. Barriers for holes were 0.7 eV too high on average, and Al₂O₃'s and HfO₂'s on silicon 0.9 to 2.3 eV too high. Nine of the alloy channels weren't compared, SiGe among them. The channel's gap, which the barrier for electrons subtracts, is unchecked, as are the density, the permittivity and the bonds.", "properties": {}}, "caveats": ["By our own rule, a cell is partly crystallised if its cations' strongest Bragg peak is over half a perfect crystal's. Glassy ones have 0.15 to 0.4 of it, and some lie between.", "The hybrid's gaps of these glasses can miss those of real films by about 2 eV either way. Silica's is 9.9 eV against a measured 8.9 (Afanas'ev and Stesmans, 2000)."], "quench_ps": 13.8, "partly_crystallised": false, "density_g_cm3": 6.872, "optical_permittivity_zz": 3.416, "gap_ev": {"r2scan": 4.929, "hse06": 6.066, "dielectric_dependent_pbe0": 7.26, "dielectric_dependent_pbe0_with_vibrations": 6.874}, "cations": {"Hf": {"anions_around": 6.042, "median_bond_angstrom": 2.09}, "P": {"anions_around": 4.0, "median_bond_angstrom": 1.525}}, "largest_force_left_ev_angstrom": 0.024, "structure_from_learned_potential": {"lattice_angstrom": [[10.995, 0.0, 0.0], [0.0, 10.995, 0.0], [0.0, 0.0, 10.995]], "sites_fractional": [["O", 0.6449, 0.6772, 0.4828], ["O", 0.5244, 0.0815, 0.9431], ["O", 0.6396, 0.4664, 0.006], ["Hf", 0.9454, 0.4149, 0.5784], ["O", 0.3797, 0.748, 0.556], ["Hf", 0.614, 0.6142, 0.3087], ["Hf", 0.4928, 0.26, 0.6755], ["Hf", 0.5686, 0.0774, 0.4141], ["O", 0.4278, 0.4743, 0.9495], ["O", 0.5593, 0.6781, 0.6928], ["O", 0.8454, 0.7888, 0.5935], ["O", 0.8525, 0.2716, 0.4908], ["O", 0.3133, 0.8469, 0.239], ["Hf", 0.3125, 0.4854, 0.257], ["Hf", 0.2708, 0.7597, 0.4039], ["O", 0.879, 0.9342, 0.1271], ["O", 0.6437, 0.1855, 0.7561], ["O", 0.1829, 0.0897, 0.2179], ["O", 0.2338, 0.9401, 0.4488], ["Hf", 0.7448, 0.8627, 0.4505], ["Hf", 0.1956, 0.7637, 0.1207], ["O", 0.8073, 0.8734, 0.922], ["O", 0.3173, 0.2703, 0.5932], ["O", 0.125, 0.3844, 0.5805], ["O", 0.9949, 0.7773, 0.0407], ["O", 0.9483, 0.6027, 0.2073], ["O", 0.2152, 0.3727, 0.1617], ["P", 0.5145, 0.4244, 0.0446], ["O", 0.0089, 0.9805, 0.9323], ["O", 0.443, 0.0824, 0.2889], ["Hf", 0.7853, 0.0992, 0.2024], ["O", 0.6104, 0.9215, 0.7563], ["O", 0.7607, 0.7379, 0.3043], ["O", 0.4751, 0.892, 0.0714], ["O", 0.849, 0.0715, 0.7743], ["Hf", 0.0759, 0.0158, 0.3551], ["O", 0.6761, 0.2155, 0.2975], ["O", 0.1264, 0.7056, 0.4953], ["O", 0.9586, 0.1356, 0.2547], ["O", 0.7669, 0.484, 0.2844], ["P", 0.482, 0.7545, 0.0585], ["O", 0.9495, 0.3743, 0.197], ["O", 0.3569, 0.6888, 0.0644], ["O", 0.3262, 0.1461, 0.0286], ["P", 0.9131, 0.4848, 0.2708], ["Hf", 0.2301, 0.0573, 0.596], ["P", 0.4374, 0.1853, 0.958], ["O", 0.7541, 0.1123, 0.0294], ["O", 0.6086, 0.2363, 0.5278], ["O", 0.4369, 0.0719, 0.5832], ["Hf", 0.9215, 0.7851, 0.2347], ["Hf", 0.7822, 0.1713, 0.6321], ["O", 0.324, 0.9301, 0.7342], ["Hf", 0.0327, 0.7544, 0.6351], ["Hf", 0.4772, 0.5874, 0.5516], ["Hf", 0.5703, 0.563, 0.843], ["O", 0.2085, 0.6285, 0.2567], ["O", 0.0361, 0.2338, 0.9915], ["Hf", 0.7031, 0.3529, 0.4153], ["O", 0.0948, 0.9278, 0.6497], ["Hf", 1.0, 0.1628, 0.8342], ["Hf", 0.3475, 0.0078, 0.1599], ["O", 0.9181, 0.9069, 0.3787], ["P", 0.2557, 0.3864, 0.541], ["Hf", 0.6926, 0.0312, 0.8729], ["Hf", 0.0874, 0.2464, 0.1575], ["Hf", 0.7591, 0.6301, 0.6429], ["O", 0.7474, 0.0349, 0.5268], ["O", 0.9281, 0.2845, 0.7151], ["O", 0.5236, 0.4403, 0.6929], ["O", 0.3158, 0.5019, 0.587], ["Hf", 0.4787, 0.8875, 0.645], ["O", 0.6894, 0.9804, 0.3004], ["O", 0.1126, 0.7502, 0.7999], ["P", 0.9209, 0.8913, 0.9964], ["O", 0.7619, 0.4678, 0.5615], ["O", 0.5596, 0.4652, 0.4204], ["O", 0.4209, 0.6288, 0.3637], ["O", 0.9448, 0.5825, 0.6539], ["Hf", 0.1742, 0.9129, 0.8325], ["O", 0.2307, 0.9038, 0.0116], ["O", 0.1574, 0.1079, 0.7721], ["O", 0.4848, 0.4615, 0.1773], ["O", 0.0942, 0.8389, 0.2587], ["O", 0.5615, 0.9021, 0.478], ["O", 0.9648, 0.4796, 0.3989], ["O", 0.4047, 0.2437, 0.8376], ["O", 0.1056, 0.1303, 0.4891], ["O", 0.5635, 0.705, 0.161], ["O", 0.5069, 0.2805, 0.0443], ["O", 0.5388, 0.7193, 0.9368], ["O", 0.7415, 0.5756, 0.8096], ["O", 0.2709, 0.3835, 0.4022]]}, "structure_after_r2scan": {"lattice_angstrom": [[11.055, -0.076, -0.253], [-0.076, 11.004, -0.223], [-0.253, -0.223, 10.891]], "sites_fractional": [["O", 0.6441, 0.6829, 0.4822], ["O", 0.5353, 0.0757, 0.939], ["O", 0.6412, 0.4596, 0.0138], ["Hf", 0.947, 0.4231, 0.5902], ["O", 0.3871, 0.7519, 0.5552], ["Hf", 0.6094, 0.6132, 0.3059], ["Hf", 0.4938, 0.2542, 0.6722], ["Hf", 0.5796, 0.079, 0.3992], ["O", 0.4309, 0.4658, 0.9432], ["O", 0.5731, 0.6653, 0.6962], ["O", 0.8477, 0.7914, 0.5941], ["O", 0.8518, 0.2809, 0.4946], ["O", 0.3081, 0.8447, 0.2396], ["Hf", 0.3137, 0.4819, 0.2587], ["Hf", 0.2679, 0.7598, 0.4024], ["O", 0.8817, 0.9322, 0.1224], ["O", 0.6477, 0.1843, 0.7533], ["O", 0.1803, 0.0884, 0.2205], ["O", 0.2333, 0.9401, 0.4553], ["Hf", 0.7446, 0.8613, 0.4503], ["Hf", 0.1877, 0.7553, 0.1155], ["O", 0.8087, 0.8723, 0.9098], ["O", 0.3135, 0.2779, 0.5939], ["O", 0.1246, 0.3936, 0.5834], ["O", 0.9904, 0.7729, 0.0322], ["O", 0.9418, 0.5996, 0.2108], ["O", 0.2204, 0.3627, 0.1576], ["P", 0.5147, 0.4195, 0.0435], ["O", 0.0101, 0.9791, 0.9321], ["O", 0.4434, 0.0873, 0.2834], ["Hf", 0.7891, 0.0969, 0.2001], ["O", 0.6115, 0.9174, 0.745], ["O", 0.7563, 0.7354, 0.2993], ["O", 0.4644, 0.889, 0.0685], ["O", 0.8516, 0.0748, 0.7699], ["Hf", 0.0764, 0.0113, 0.3544], ["O", 0.6823, 0.2137, 0.2952], ["O", 0.1288, 0.7069, 0.4944], ["O", 0.9593, 0.1327, 0.2616], ["O", 0.7634, 0.4818, 0.2866], ["P", 0.4718, 0.7514, 0.0547], ["O", 0.9513, 0.3726, 0.2155], ["O", 0.3458, 0.687, 0.0526], ["O", 0.3338, 0.1274, 0.0162], ["P", 0.9089, 0.4876, 0.2808], ["Hf", 0.2272, 0.0659, 0.6036], ["P", 0.4436, 0.1734, 0.9535], ["O", 0.7638, 0.1125, 0.0251], ["O", 0.6106, 0.2364, 0.5242], ["O", 0.4299, 0.0809, 0.5863], ["Hf", 0.9144, 0.7826, 0.2299], ["Hf", 0.7848, 0.1785, 0.6314], ["O", 0.3249, 0.9399, 0.7363], ["Hf", 0.0353, 0.7581, 0.6324], ["Hf", 0.481, 0.5872, 0.5511], ["Hf", 0.5786, 0.5547, 0.8452], ["O", 0.2081, 0.6217, 0.2483], ["O", 0.0299, 0.2311, 0.0036], ["Hf", 0.7008, 0.3567, 0.4177], ["O", 0.0917, 0.9334, 0.6522], ["Hf", 0.0016, 0.1653, 0.8381], ["Hf", 0.3379, 0.003, 0.1576], ["O", 0.9179, 0.903, 0.3775], ["P", 0.253, 0.3927, 0.5428], ["Hf", 0.6986, 0.0324, 0.8641], ["Hf", 0.0853, 0.2462, 0.1708], ["Hf", 0.7615, 0.6371, 0.6553], ["O", 0.7559, 0.039, 0.5219], ["O", 0.9333, 0.2903, 0.7222], ["O", 0.5249, 0.434, 0.6931], ["O", 0.3184, 0.5095, 0.5884], ["Hf", 0.472, 0.904, 0.6347], ["O", 0.6924, 0.9776, 0.2915], ["O", 0.122, 0.7563, 0.7976], ["P", 0.9229, 0.8894, 0.9902], ["O", 0.7609, 0.4745, 0.5684], ["O", 0.5568, 0.4654, 0.4188], ["O", 0.4185, 0.6271, 0.3632], ["O", 0.9479, 0.5914, 0.6675], ["Hf", 0.1793, 0.9211, 0.8345], ["O", 0.2213, 0.9007, 0.0185], ["O", 0.1582, 0.1154, 0.7798], ["O", 0.4843, 0.4622, 0.1765], ["O", 0.0909, 0.83, 0.2589], ["O", 0.5634, 0.9116, 0.4718], ["O", 0.9575, 0.4958, 0.4135], ["O", 0.4106, 0.2309, 0.8325], ["O", 0.1026, 0.1306, 0.4915], ["O", 0.5503, 0.7058, 0.1635], ["O", 0.5048, 0.2756, 0.0465], ["O", 0.5321, 0.712, 0.9365], ["O", 0.7493, 0.5739, 0.8205], ["O", 0.2595, 0.386, 0.4018]]}, "run_times": ["r²SCAN and HSE06 on the channel's crystal in our DFT code (8 atoms): 44 s on 16 vCPUs (Intel Xeon).", "melt, quench and vibrations of the glass with PET-MAD, 6 runs (93 atoms): 1,009 to 1,897 s each on 4 vCPUs (AMD EPYC, Intel Xeon).", "r²SCAN relaxation of the glass in our DFT code, 6 runs (93 atoms): 113 to 845 s each on 16 vCPUs (AMD EPYC).", "levels of the glass in our DFT code, once with HSE06 and twice with dielectric-dependent PBE0, 6 runs (93 atoms): 370 to 1,429 s each on 16 vCPUs (AMD EPYC, Intel Xeon).", "melt and quench of the insulator on the channel with PET-MAD, 10 runs (228 atoms): 677 to 1,354 s each on 16 vCPUs (AMD EPYC, Intel Xeon).", "r²SCAN relaxation of the stack in our DFT code, 10 runs (228 atoms): 340 to 886 s each on 16 vCPUs (AMD EPYC, Intel Xeon)."]}